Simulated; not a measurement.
{"formula": "Sr4CoHfO8", "space_group": "Cmmm", "property": "surface energy and band edges", "of": {"face": "(0 1 0)", "termination": "O, with O at 0.13 Å and 2 Sr at 0.24 Å beneath it as cut"}, "method": {"name": "r²SCAN+U (U = 2.3 eV on Co) on a slab", "program": "dft", "known_error": "Magnets with a gap are untested, and on ten faces of other crystals ionisation energies were on average 0.8 eV too low in r²SCAN and 0.4 eV off in HSE06, and up to 1.7 and 1.1 too low. No slab in those tests had a U."}, "notes": ["The slab was started in the crystal's magnetic order, and no other was tried at the face.", "The moments are sizes, for each element's outermost atoms, however deep those lie. Each is within a sphere whose radius is about 0.4 of its atom's shortest bond, so a change in that bond at the face changes the value by that alone.", "The cut breaks 13.2 Sr–O (2.42 to 2.51 Å) bonds per nm², for the two new faces together.", "The slab is bare and stoichiometric. A learned potential (PET-OMat) chose its cut and starting positions, from which r²SCAN+U relaxed it, with its middle held. A reconstruction may have been missed.", "The values leave out spin–orbit coupling.", "The remaining notes are on the crystal's structure and ground state.", "In our tests on oxides, the gap in r²SCAN with a U missed measured ones by 0.5 eV on average, and was about as often too wide as too narrow.", "r²SCAN+U can choose the wrong magnetic order, or give one to a crystal that really has none."], "caution": "Some of these results are doubtful; see the notes after them.", "values": {"surface_energy_J_per_m2": 0.72, "ionisation_energy_eV": 4.19, "electron_affinity_eV": 2.43, "gap_at_face_eV": 1.76, "tensile_surface_stress_averaged_over_directions_N_per_m": 1.4, "outer_atoms_move_out_from_slab_middle_A": {"O": 0.0}, "moment_within_spheres_of_topmost_atoms_μB": {"Co": 0.91}, "their_moment_within_spheres_in_the_crystal_μB": {"Co": 1.0}}, "structure": {"cell": {"a": 5.511, "b": 12.656, "c": 5.507}, "sites": [["Sr", "4i", 0, 0.3529, 0], ["Sr", "4j", 0, 0.1439, 0.5], ["Co", "2a", 0, 0, 0], ["Hf", "2c", 0.5, 0, 0.5], ["O", "4i", 0, 0.1541, 0], ["O", "4j", 0, 0.3354, 0.5], ["O", "8o", 0.2398, 0, 0.2382]], "relaxed_in": "r²SCAN+U (U = 2.3 eV on Co)", "starting_structure": "a guess, made by putting other elements into another crystal's structure, and relaxing or resizing it with learned potentials", "slab": {"atoms": 84, "thickness_A": 19.0, "surface_cell": {"a": 5.51, "b": 11.02, "gamma": 90.0}}}, "ground_state": {"method": "r²SCAN+U", "program": "dft", "energy_above_hull_meV_per_atom": 5, "magnetic_order": "antiferromagnetic"}, "notes_on_the_results": {"notes": ["A calculation of the band edges in HSE06 failed.", "In the slab's middle, the orbitals that have a U started from the crystal's own filling. Near its faces they went on from a thinner slab's, which had started from that too. The free atoms were slightly shaken. Some or all of the outer Co ions ended in another filling than the crystal's. The outer ions' other fillings weren't searched, and one may lie lower."]}, "run_times": {"this_property": ["The learned potential PET-OMat, first guess at the structure, which DFT may not use (28 atoms): 15 s on 4 vCPUs (AMD EPYC).", "The learned potential PET-OMat, screening and relaxations of candidate slabs, 5 runs: from 6 s (at most 96 atoms) to 6.6 min (at most 200 atoms, 6 faces) on 16 vCPUs (AMD EPYC), summing to 14 min.", "r²SCAN+U relaxation in a fixed cell, 8 runs (spin-polarised): from 57 s (28 atoms, 30 k-points, 6 steps) to 33 min (168 atoms, 4 k-points, cell with vacuum, 7 steps) on 16 vCPUs (AMD EPYC), summing to 48 min.", "r²SCAN+U single point, 10 runs (spin-polarised): from 14 s (28 atoms, 30 k-points) to 6.3 min (168 atoms, 4 k-points, cell with vacuum) on 16 vCPUs (AMD EPYC), summing to 17 min.", "r²SCAN+U single point with band energies (84 atoms, 8 k-points, bands at 22 k-points, spin-polarised, cell with vacuum): 4.2 min on 16 vCPUs (AMD EPYC).", "r²SCAN+U single point with band energies (28 atoms, 18 k-points, bands at 1 k-point, spin-polarised): 29 s on 4 vCPUs (AMD EPYC).", "HSE06 single point with band energies (28 atoms, 18 k-points, bands at 2 k-points, spin-polarised): 2.9 min on 16 vCPUs (AMD EPYC).", "HSE06 single point, unfinished (56 atoms, 6 k-points, spin-polarised, cell with vacuum): 20 h on 16 vCPUs (AMD EPYC).", "Together these used 343 vCPU-hours.", "These runs were for 3 cuts of its faces together."]}}